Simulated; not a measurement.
{"formula": "Ga2SeS2", "space_group": "Imm2", "property": "orbital make-up of the electronic states", "method": {"name": "r²SCAN, with Löwdin's projections of the states", "program": "our DFT code", "known_error": "In our tests on 61 crystals, our DFT code and VASP agreed within 0.05 eV on a centre and 1 point on a share nine times in ten, but another choice of orbitals often changes a share by 10 to 60% of itself, and typically moves a centre by 0.1 eV, or by 0.3 for an early metal's d and 0.7 for a metal's p."}, "notes": ["Our DFT code projects the states on free atoms' orbitals, made orthogonal by Löwdin's method, and our own script averages over energy, so counts and shares are approximate.", "A shell's centre is the mean energy of the middle 80% of its filled states, over all its element's atoms, and its marks are the means around their 10% and 90% points. Its count includes its share of the bonds, so a formally empty shell has one too.", "Energies are from the valence-band top, and states are counted down to −17 eV. A shell may have gaps between its marks, so its centre is a mean and needn't be a level. Weight in a distant band can pull a mark far out, and the centre too.", "The shares of the highest filled and the lowest empty state are means over any states that are degenerate with them. Those within 0.3 eV can differ, since a flatter band nearby can outweigh that state.", "The rest of the states lies in shells that aren't named, such as most elements' outer s, or in no orbital, as between the atoms.", "These states are calculated without spin–orbit coupling, which would split Se 4p.", "The remaining notes are on the crystal's structure and ground state.", "The gap in r²SCAN is typically 20 to 30% too narrow, by our tests."], "structure": {"cell": {"a": 3.703, "b": 11.458, "c": 5.411}, "sites": [["Ga", "4d", 0, 0.1619, 0], ["Se", "2a", 0, 0, 0.2591], ["S", "4d", 0, 0.3308, 0.2391]], "relaxed_in": "r²SCAN", "starting_structure": "a calculated one, made by putting other elements into a structure from the Materials Project or the Crystallography Open Database and relaxing it with the learned potential PET-OMat"}, "values": {"filled_shells": {"Ga 4s": {"electrons_per_atom": 1.0, "centre_eV": -8.51, "lower_mark_eV": -14.6, "upper_mark_eV": -5.0}, "Ga 4p": {"electrons_per_atom": 1.7, "centre_eV": null, "lower_mark_eV": null, "upper_mark_eV": -2.8}, "Se 4p": {"electrons_per_atom": 4.5, "centre_eV": -2.65, "lower_mark_eV": -5.7, "upper_mark_eV": -0.7}, "S 3p": {"electrons_per_atom": 4.5, "centre_eV": -4.15, "lower_mark_eV": -7.4, "upper_mark_eV": -2.2}}, "shares_within_0.3_eV_of_the_valence_band_top_percent": {"Se 4p": 89, "S 3p": 6, "Ga 4p": 4, "the rest": 1}, "shares_within_0.3_eV_of_the_conduction_band_bottom_percent": {"Ga 4s": 46, "Se 4p": 15, "S 3p": 14, "Ga 4p": 6, "the rest": 19}, "shares_of_the_highest_filled_state_percent": {"Se 4p": 92, "S 3p": 6, "Ga 4p": 1, "the rest": 1}, "shares_of_the_lowest_empty_state_percent": {"Ga 4s": 49, "Se 4p": 15, "S 3p": 11, "Ga 4p": 4, "the rest": 21}}, "ground_state": {"method": "r²SCAN", "program": "our DFT code", "energy_above_hull_meV_per_atom": 15, "magnetic_order": "none"}, "notes_on_the_results": {"notes": ["Part of Ga 4p lies far down, among the s bands, which pull its lower mark down to −14.2 eV, and can pull its centre too, which comes out at −6.98 eV, so neither is given as a value.", "The remaining notes are on the crystal's structure and ground state.", "The crystal lies 15 meV per atom above another structure of this formula, one built by analogy with a form of Ga₂TeS₂, in space group I4_1md."]}, "run_times": {"this_property": ["Our DFT code, r²SCAN single point with density of states (5 atoms, 7×7×7 k-mesh, 16×16×16 k-mesh for the density of states): 14 s on 16 vCPUs (AMD EPYC)."]}}